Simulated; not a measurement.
{"formula": "RbHgBrF2", "space_group": "P2_1/m", "property": "effective masses", "method": {"name": "r²SCAN+rVV10 without spin–orbit coupling or phonons, as the bare bands' conductivity masses, averaged over each edge's carriers at 300 K", "program": "The DFT code and BoltzTraP2 26.3.1", "known_error": "We have no test on bands as narrow as its holes', whose masses depend strongly on the functional, and whose real carriers often hop as small polarons, while in our tests the electrons' masses of 12 semiconductors were 8% off HSE06's."}, "notes": ["A carrier's mass is the harmonic mean over directions.", "The distance to the next band is the least at one k-point, among the states within 0.1 eV of the edge.", "Spin–orbit coupling on its heavy atoms can change the masses markedly.", "Coordinates of k are in the reciprocal axes of the conventional cell.", "The remaining notes are on the crystal's structure and ground state.", "The gap of a halide in r²SCAN+rVV10 is typically 25 to 35% too narrow, by our tests."], "values": {"electron_mass_mₑ": 0.58, "electron_masses_by_direction_mₑ": {"at 6° from a": 0.39, "along b": 0.65, "at 6° from the normal to the ab plane": 0.94}, "electron_density_of_states_mass_mₑ": 0.6, "effective_density_of_conduction_states_at_300_K_per_cm3": 1.2e+19, "conduction_bottom_at": "Γ", "distance_to_the_next_conduction_band_eV": 1.62, "hole_mass_mₑ": 6.9, "hole_masses_by_direction_mₑ": {"along a": 4.3, "along b": 5.6, "normal to the ab plane": 35}, "hole_density_of_states_mass_mₑ": 9.5, "effective_density_of_valence_states_at_300_K_per_cm3": 7.3e+20, "valence_top_at": "near k = (0, 0.14, 0)", "distance_to_the_next_valence_band_eV": 0.14}, "structure": {"cell": {"a": 6.394, "b": 4.604, "c": 8.298, "beta": 99.67}, "sites": [["Rb", "2e", 0.2124, 0.25, 0.4096], ["Hg", "2e", 0.1858, 0.25, 0.913], ["Br", "2e", 0.5328, 0.25, 0.8101], ["F", "2e", 0.9866, 0.25, 0.6571], ["F", "2e", 0.9817, 0.25, 0.0938]], "relaxed_in": "r²SCAN+rVV10", "starting_structure": "a calculated one from the Alexandria database"}, "ground_state": {"method": "r²SCAN+rVV10", "program": "dft", "energy_above_hull_meV_per_atom": 45, "magnetic_order": "none"}, "run_times": {"this_property": ["r²SCAN+rVV10 single point with band energies, 5 runs (10 atoms, 50 k-points): from 5 s (bands at 72 k-points) to 7 s (bands at 320 k-points) on 16 vCPUs, summing to 31 s.", "r²SCAN+rVV10 single point with band energies (10 atoms, 50 k-points, bands at 1 k-point): 7 s on 4 vCPUs (AMD EPYC).", "BoltzTraP2, band interpolation and Boltzmann transport (10 atoms, 5 bands, 559 irreducible k-points): 9 s on 4 vCPUs (Intel Xeon).", "Together these used 9.3 vCPU-minutes."]}}